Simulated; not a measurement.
{"material": "amorphous B₅₈N₃₅C₇ at 3.240 g/cm³", "family": "covalent amorphous films", "design": {"base": "B", "second": "N", "second_percent": 35, "third": "C", "third_percent": 7, "fourth": null, "fourth_percent": 0, "packing": 98}, "nominal_atomic_percent": {"B": 58.0, "C": 7.0, "N": 35.0}, "method": "One cell of this glass, which learned potentials quenched from the melt and DFT then relaxed. One cell's values scatter about the glass's. Springs hindered gas molecules from forming while it was hot, and where there is Si they also hinder any O from bonding to C or H. The density is an input. So fast a quench leaves far more dangling bonds than a real film has, and the composition may really crystallise or unmix. VASP then calculated the cells in r²SCAN+rVV10 at one k-point, without spin. A cell counts as relaxed if no force is over 0.15 eV/Å. A learned potential proposes how the ions follow a strain or a field, and directions in which it slides are pinned. That can leave one cell's modulus a fifth too high. The moduli are Voigt's averages, an upper bound. Neighbours are counted within 0.4 Å of the sum of their covalent radii but not across four-membered rings, and their means are over the atoms other than hydrogen. The mean bond length averages each kind of bond's median, and leaves out bonds to hydrogen. The formation energy is from the elements' crystals and molecules, whose runs had their own cutoff and k-meshes, with no correction. The electrons' responses are plain r²SCAN's. The spectrum is of independent electrons on a finer mesh, with the empty bands raised by HSE06's shift. The index is at 633 nm, from ε∞ in a finite field, with that spectrum's dispersion. A defect's absorption can pull a cell's index below √ε∞.", "check_against_measurements": {"summary": "Against measurements on deposited films, at their measured densities, this method's mean error, and its root-mean-square error in a change, were: Young's modulus 15% high and 31% (9 cases, and 4 with no value); index 31% high and 76% (10 cases, and 7 with no value); dielectric constant κ 4% low and 23% (13 cases, and 1 with no value). Over amorphous materials of all sorts, they were 1% high and 2% for 50 bond lengths, and 1% high and 13% for 53 coordination numbers. The index did no better than predicting no change. No formation energy or thermal conductivity was compared.", "properties": {"Young's modulus": {"bar": "missed, with an error in a change of 31%, against a bar of 22% and 143% for predicting no change", "least_change_taken_as_resolved": "37%"}, "dielectric constant κ": {"bar": "missed, with an error in a change of 23%, against a bar of 15% and 40% for predicting no change", "least_change_taken_as_resolved": "27%"}, "mean bond length": {"bar": "missed, with an error in a change of 2.7% among films, against a bar of 2% and 22% for predicting no change", "least_change_taken_as_resolved": "4%"}, "mean coordination number": {"bar": "missed, with an error in a change of 13% (15% among films), against a bar of 10% and 69% for predicting no change", "least_change_taken_as_resolved": "17%"}}, "failed": {"refractive index": "an error in a change of 76%, against a bar of 3.5% and 18% for predicting no change"}}, "atoms_in_the_cell": {"B": 59, "C": 7, "N": 35}, "density_g_per_cm3": 3.24, "youngs_modulus_gpa": 645.467, "mean_coordination": 4.198, "mean_bond_length_angstrom": 1.577, "formation_energy_ev_per_atom": -0.508, "pressure_gpa": 26.78, "bulk_modulus_gpa": 379.342, "shear_modulus_gpa": 265.317, "failures": [], "structure_from_the_learned_potential": {"cubic_cell_side_angstrom": 8.533, "positions_angstrom": {"B": [[5.918, 6.742, 5.244], [1.447, 7.446, 0.971], [1.192, 5.948, 1.741], [4.841, 0.633, 0.09], [0.637, 4.657, 5.611], [4.751, 6.776, 7.451], [3.28, 4.804, 7.406], [4.136, 5.682, 1.038], [5.966, 3.701, 5.535], [7.686, 3.31, 6.795], [2.467, 0.592, 8.251], [0.01, 4.508, 1.527], [8.183, 3.774, 4.373], [4.913, 2.457, 3.68], [4.35, 2.785, 8.159], [3.46, 7.771, 5.867], [5.832, 7.138, 0.977], [8.079, 8.357, 1.052], [6.69, 8.158, 7.382], [7.16, 7.436, 3.183], [3.227, 3.406, 5.248], [1.421, 1.481, 5.242], [4.98, 3.908, 2.618], [3.514, 4.547, 3.22], [5.789, 4.794, 8.209], [4.361, 5.561, 5.219], [3.49, 1.85, 1.601], [3.397, 0.489, 3.755], [8.024, 8.412, 5.245], [7.003, 1.495, 4.837], [0.919, 1.87, 1.124], [6.357, 0.805, 2.201], [0.924, 4.954, 7.943], [6.211, 1.347, 6.968], [2.282, 2.382, 3.187], [7.774, 5.417, 4.903], [2.509, 3.807, 1.008], [3.979, 1.674, 5.958], [1.859, 2.763, 7.289], [1.981, 7.12, 7.86], [3.149, 7.798, 1.663], [7.308, 5.093, 3.245], [5.469, 0.238, 4.458], [8.473, 6.376, 3.743], [7.639, 5.49, 0.655], [4.956, 6.405, 3.101], [1.409, 7.879, 6.376], [1.267, 4.418, 3.937], [8.045, 2.825, 1.525], [7.485, 5.767, 6.604], [2.054, 5.624, 5.908], [6.769, 2.475, 0.464], [0.365, 7.255, 7.93], [2.428, 6.721, 3.865], [6.485, 0.245, 5.822], [4.987, 2.737, 1.356], [0.989, 0.201, 3.128], [6.033, 5.055, 4.639], [0.071, 1.094, 7.462]], "C": [[6.127, 1.424, 3.57], [1.305, 5.823, 3.266], [7.096, 7.323, 6.093], [2.477, 2.254, 5.984], [5.438, 7.819, 8.199], [6.89, 7.928, 1.815], [8.171, 3.738, 2.828]], "N": [[4.692, 2.823, 5.174], [3.007, 3.482, 8.095], [5.81, 7.374, 3.91], [8.412, 7.922, 3.875], [2.09, 5.715, 7.43], [1.322, 1.582, 8.176], [3.777, 5.885, 3.875], [6.574, 4.512, 6.908], [3.711, 1.693, 3.106], [1.335, 4.717, 0.862], [5.835, 5.1, 3.077], [7.999, 8.425, 8.122], [5.556, 3.428, 0.136], [3.363, 4.722, 5.914], [8.301, 5.894, 7.883], [6.296, 5.726, 0.701], [4.455, 6.905, 1.753], [3.588, 4.59, 1.757], [4.591, 6.792, 6.024], [2.537, 3.672, 3.878], [5.761, 1.443, 1.059], [0.788, 0.295, 1.634], [2.728, 8.208, 7.155], [2.146, 2.53, 1.697], [1.281, 1.47, 3.845], [2.195, 7.037, 5.345], [2.597, 8.021, 3.099], [0.571, 0.557, 6.055], [4.353, 5.539, 8.101], [7.387, 2.878, 5.309], [3.47, 0.566, 0.809], [7.369, 2.078, 7.58], [4.732, 1.593, 7.337], [3.989, 0.382, 5.058], [0.626, 3.787, 6.981]]}}, "structure_relaxed_by_dft": {"cubic_cell_side_angstrom": 8.533, "positions_angstrom": {"B": [[6.003, 6.656, 5.194], [1.462, 7.506, 0.962], [1.377, 6.04, 1.743], [4.823, 0.609, 0.085], [0.556, 4.747, 5.701], [4.752, 6.753, 7.41], [3.23, 4.813, 7.411], [4.444, 5.609, 1.031], [5.918, 3.692, 5.515], [7.662, 3.271, 6.839], [2.455, 0.559, 8.272], [8.491, 4.405, 1.574], [7.819, 3.889, 4.453], [4.903, 2.505, 3.657], [4.304, 2.772, 8.164], [3.52, 7.734, 5.856], [5.814, 7.191, 0.962], [8.081, 8.388, 1.071], [6.749, 8.055, 7.387], [7.202, 7.384, 3.146], [3.168, 3.415, 5.232], [1.42, 1.496, 5.24], [5.034, 3.893, 2.599], [3.515, 4.557, 3.203], [5.699, 4.75, 8.11], [4.357, 5.512, 5.215], [3.493, 1.85, 1.589], [3.405, 0.505, 3.763], [8.069, 8.407, 5.234], [7.014, 1.485, 4.785], [0.926, 1.87, 1.124], [6.343, 0.796, 2.19], [0.884, 4.955, 8.025], [6.17, 1.337, 7.04], [2.277, 2.396, 3.177], [7.761, 5.603, 5.022], [2.518, 3.84, 1.03], [3.954, 1.67, 5.954], [1.838, 2.77, 7.3], [1.944, 7.138, 7.848], [3.181, 7.795, 1.679], [7.423, 5.346, 2.712], [5.501, 0.235, 4.472], [8.508, 6.401, 3.773], [7.474, 5.369, 0.767], [4.983, 6.417, 3.088], [1.485, 7.919, 6.351], [1.162, 4.41, 3.73], [8.03, 2.802, 1.54], [7.503, 5.71, 6.728], [2.018, 5.614, 5.924], [6.734, 2.442, 0.516], [0.337, 7.223, 8.08], [2.457, 6.724, 3.87], [6.526, 0.245, 5.836], [4.986, 2.747, 1.345], [0.996, 0.215, 3.13], [6.15, 5.017, 4.553], [0.079, 1.074, 7.469]], "C": [[6.123, 1.43, 3.551], [1.332, 5.865, 3.247], [7.15, 7.32, 6.055], [2.46, 2.261, 5.994], [5.46, 7.823, 8.152], [6.899, 7.934, 1.803], [8.288, 3.809, 2.988]], "N": [[4.665, 2.83, 5.176], [2.972, 3.499, 8.105], [5.855, 7.368, 3.909], [8.437, 7.948, 3.863], [2.038, 5.715, 7.463], [1.319, 1.574, 8.177], [3.815, 5.867, 3.864], [6.548, 4.491, 6.884], [3.72, 1.704, 3.1], [1.306, 4.775, 0.951], [5.941, 5.117, 3.023], [8.008, 8.41, 8.132], [5.514, 3.408, 0.094], [3.325, 4.719, 5.908], [8.215, 5.884, 8.041], [6.113, 5.657, 0.698], [4.459, 6.924, 1.737], [3.678, 4.567, 1.758], [4.663, 6.735, 5.99], [2.494, 3.694, 3.854], [5.729, 1.413, 1.054], [0.806, 0.323, 1.632], [2.753, 8.204, 7.153], [2.156, 2.538, 1.683], [1.288, 1.487, 3.846], [2.238, 7.023, 5.351], [2.627, 8.029, 3.103], [0.594, 0.538, 6.056], [4.329, 5.53, 8.047], [7.332, 2.815, 5.372], [3.464, 0.548, 0.814], [7.332, 2.047, 7.619], [4.701, 1.578, 7.337], [4.019, 0.373, 5.062], [0.57, 3.799, 7.025]]}}, "run_times": ["melt and quenches on learned NEPs in LAMMPS, and an anneal on PET-MAD-S 1.6, 6 runs (99 to 101 atoms): 5,233 to 6,808 s each on 4 vCPUs (AMD EPYC).", "r²SCAN+rVV10 relaxation in VASP, 5 runs (99 to 101 atoms): 308 to 487 s each on 16 vCPUs (AMD EPYC, Intel Xeon).", "r²SCAN response to a field in VASP, 3 runs (99 to 101 atoms): 221 to 394 s each on 16 vCPUs (Intel Xeon).", "r²SCAN+rVV10 force constants in VASP, with no result: 203 s on 16 vCPUs (Intel Xeon).", "r²SCAN+rVV10 elastic constants in VASP, with no result: 371 s on 16 vCPUs (AMD EPYC).", "HSE06 levels in VASP, 4 runs (99 to 101 atoms): 41 to 62 s each on 16 vCPUs (AMD EPYC, Intel Xeon).", "r²SCAN optical spectrum in VASP, 4 runs (99 to 101 atoms): 124 to 249 s each on 16 vCPUs (AMD EPYC, Intel Xeon).", "r²SCAN+rVV10 force constants in VASP, 2 runs (99 to 101 atoms): 331 to 508 s each on 16 vCPUs (AMD EPYC).", "r²SCAN+rVV10 elastic constants in VASP, 4 runs (99 to 101 atoms): 571 to 2,529 s each on 16 vCPUs (AMD EPYC, Intel Xeon).", "r²SCAN response to a field in VASP, with no result: 2,083 s on 16 vCPUs (AMD EPYC)."]}